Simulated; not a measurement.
{"formula": "LiNi6O6F", "space_group": "I4/mmm", "property": "relaxed structure and formation energy", "method": {"name": "r²SCAN+U (U = 2.4 eV on Ni)", "program": "dft", "known_error": "On oxides and halides with a U in our tests, it missed measured formation enthalpies by 0.03 eV per atom and volumes by 1% on average. Its competing phases and elements may have used any of our builds. Put on one zero, their energies agreed within 0.13 meV per atom in nine of ten, but about one magnetic run in fifty ended in another state."}, "notes": ["A learned potential took the relaxation's first steps, and DFT finished it. No distortion of lower symmetry was looked for, except any that an order of spins or orbitals brings, so the crystal may be unstable against one.", "The hull is built from a list of measured and predicted phases of these elements, in the same method. Most of those were relaxed by a learned potential and then loosely by DFT, which in a few left the potential's cell as it was.", "The energies of the metals with a U, and of O₂, F₂ and Cl₂, each have a shift that is fitted to measured formation enthalpies.", "In our tests on fluorides of Cr and Co, the method favoured the metal's higher valence by about 0.2 eV per metal atom, which bears on the energy above the hull.", "A label such as Ni1 counts that element's sites, in the structure's order.", "The formation energy is relative to bcc Li, Ni's fitted energy, O₂'s fitted energy and F₂'s fitted energy.", "Our list of phases has no other structure of this formula, so none was compared.", "The relaxed crystal is itself among the listed phases, one from the Materials Project.", "Its gap is called direct or indirect in the zone of the magnetic cell, which is twice as large as the crystal's primitive cell and folds its bands.", "In our tests on oxides of divalent Mn or Ni, the gap in r²SCAN with a U was mostly too narrow, by up to 1.8 eV.", "r²SCAN+U can choose the wrong magnetic order, or give one to a crystal that really has none."], "values": {"formation_energy_eV_per_atom": -1.482, "energy_above_hull_meV_per_atom": 30, "band_gap_eV": 3.38, "gap_is_direct": false, "least_direct_gap_eV": 3.72, "density_g_per_cm3": 6.2, "volume_Å3_per_atom": 9.07, "magnetic_order": "antiferromagnetic", "kind_of_order_is_decided_in_this_method": true, "net_moment_μB_per_formula_unit": 0.0, "dimensions_of_bonding": 3, "is_polar": false, "nearest_neighbours_Å": {"Ni–O": 2.07, "Li–F": 2.08, "Li–O": 2.08}, "neighbours": {"Li": "2 O at 2.08 Å and 4 F at 2.08 Å [LiO₂F₄ octahedron]", "Ni1 and Ni2": "6 O at 2.08 to 2.10 Å [NiO₆ octahedron]", "Ni3": "5 O (1 at 2.07 and 4 at 2.08 Å) and 1 F at 2.12 Å [NiO₅F octahedron]", "O1": "1 Li at 2.08 Å and 5 Ni (4 at 2.08 and 1 at 2.10 Å)", "O2 and O3": "6 Ni at 2.07 to 2.10 Å", "F": "4 Li at 2.08 Å and 2 Ni at 2.12 Å"}, "shortest_distances_of_other_pairs_Å": {"Ni–Ni": 2.93, "Li–Li": 2.94, "Li–Ni": 2.97}, "lowest_mixture_of_other_formulas": [{"formula": "NiO", "space_group": "Fm-3m", "share_of_atoms": 0.857, "formation_energy_eV_per_atom": -1.234, "structure_is_from": "the Materials Project"}, {"formula": "LiF", "space_group": "Fm-3m", "share_of_atoms": 0.143, "formation_energy_eV_per_atom": -3.182, "structure_is_from": "the Materials Project"}], "energy_above_that_mixture_meV_per_atom": 30}, "structure": {"cell": {"a": 2.944, "c": 29.312}, "sites": [["Li", "2a", 0, 0, 0], ["Ni", "4e", 0, 0, 0.1425], ["Ni", "4e", 0, 0, 0.2857], ["Ni", "4e", 0, 0, 0.4278], ["O", "4e", 0, 0, 0.0709], ["O", "4e", 0, 0, 0.2142], ["O", "4e", 0, 0, 0.3572], ["F", "2b", 0, 0, 0.5]], "relaxed_in": "r²SCAN+U (U = 2.4 eV on Ni)", "before_relaxation": {"source": "a calculated one from the Materials Project", "space_group": "I4/mmm", "cell": {"a": 2.974, "c": 29.707}, "sites": [["Li", "2a", 0, 0, 0], ["Ni", "4e", 0, 0, 0.143], ["Ni", "4e", 0, 0, 0.2855], ["Ni", "4e", 0, 0, 0.4271], ["O", "4e", 0, 0, 0.0716], ["O", "4e", 0, 0, 0.2144], ["O", "4e", 0, 0, 0.3567], ["F", "2b", 0, 0, 0.5]]}}, "notes_on_the_results": {"notes": ["Through its 2 O and 4 F, Li shares edges with 4 Li and 8 Ni, and corners with 4 Li (Li–F–Li 180°) and 2 Ni. Through its 6 O, Ni1 shares edges with 12 Ni, and corners with 1 Li and 5 Ni (Ni–O–Ni 179 to 180°). Through its 6 O, Ni2 shares edges with 12 Ni, and corners with 6 Ni (Ni–O–Ni 180°). Through its 5 O and 1 F, Ni3 shares edges with 4 Li and 8 Ni, and corners with 6 Ni (Ni–O/F–Ni 178 to 180°).", "Occupations of the d shells' natural orbitals, out of 1 for each spin, with U = 2.4 eV on Ni: Ni1, majority 1.00 × 3, 0.99 × 2 and minority 1.00 × 3, 0.16 × 2; Ni2, majority 1.00 × 3, 0.99 × 2 and minority 1.00 × 3, 0.16 × 2; Ni3, majority 1.00 × 3, 0.99 × 2 and minority 1.00 × 3, 0.17, 0.14."]}, "run_times": {"relaxation_and_ground_state": ["The learned potential PET-OMat, first guess at the structure, which DFT may not use (14 atoms): 9 s on 4 vCPUs (Intel Xeon).", "r²SCAN+U single point, 40 runs: from 7 s (14 atoms, 49 k-points, light settings) to 51 s (28 atoms, 50 k-points, spin-polarised, light settings) on 4 vCPUs (Intel Xeon), summing to 17 min.", "r²SCAN+U single point, 9 runs (28 atoms, spin-polarised): from 7 s (100 k-points, light settings) to 32 s (196 k-points) on 16 vCPUs, summing to 2.5 min.", "r²SCAN+U relaxation (14 atoms, 81 k-points, spin-polarised, 6 steps): 35 s on 4 vCPUs (Intel Xeon).", "r²SCAN+U relaxation (28 atoms, 60 k-points, spin-polarised, 5 steps): 13 s on 16 vCPUs (AMD EPYC).", "r²SCAN+U single point with band energies, 2 runs (28 atoms, 196 k-points, spin-polarised): 45 s (bands at 83 k-points) and 56 s (bands at 22 k-points) on 16 vCPUs (Intel Xeon).", "Together these used 2.4 vCPU-hours."]}}